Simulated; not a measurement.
{"material": "amorphous Co₈₂C₇B₆P₅", "nominal_atomic_percent": {"B": 6.0, "C": 7.0, "Co": 82.0, "P": 5.0}, "how_its_cells_were_made": "The learned potential PET-OMat-S 1.0 cooled 4 melts of about 100 atoms (starting temperature 2400 to 2600 K) at 66 to 73 K/ps, with its pressure corrected to DFT's, to 45% of their starting temperature, and then to 300 K in a few ps. VASP, in r²SCAN at one k-point, with collinear spin from a ferromagnetic start, then relaxed each glass's atoms and volume at 0 K. So fast a quench leaves more disorder than a real glass has, and the composition may really crystallise or unmix.", "cell": "Number 1 of 4. One cell's values scatter about the glass's.", "atoms_in_the_cell": {"B": 6, "C": 7, "Co": 81, "P": 5}, "structure": {"method": "A learned potential's quench, relaxed in r²SCAN by VASP.", "cubic_cell_side_angstrom": 10.035, "positions_angstrom": {"B": [[2.36, 2.18, 1.58], [7.46, 0.92, 3.35], [4.58, 5.89, 4.23], [8.92, 5.58, 5.27], [9.61, 8.66, 5.7], [1.1, 3.33, 0.84]], "C": [[1.87, 0.59, 6.07], [5.41, 0.04, 8.76], [9.81, 2.56, 5.83], [9.81, 5.19, 9.39], [6.91, 9.88, 6.37], [4.92, 9.31, 2.39], [6.08, 3.32, 1.74]], "Co": [[1.01, 3.27, 2.92], [6.7, 5.5, 7.24], [1.67, 2.26, 5.14], [7.98, 5.18, 9.61], [1.96, 9.18, 4.76], [8.88, 1.85, 7.39], [5.27, 7.69, 1.14], [3.3, 2.46, 3.36], [7.11, 1.44, 5.37], [4.16, 8.19, 3.69], [3.13, 0.18, 2.66], [7.34, 4.82, 1.91], [2.38, 4.88, 6.73], [2.8, 0.66, 7.71], [1.63, 4.92, 9.1], [4.97, 0.12, 0.7], [2.09, 6.95, 7.73], [1.17, 9.06, 6.95], [3.5, 2.79, 6.85], [6.81, 5.16, 4.65], [0.6, 0.8, 8.55], [6.81, 1.57, 1.33], [0.01, 4.9, 1.28], [4.21, 4.36, 8.73], [7.49, 6.96, 1.0], [7.92, 9.28, 4.76], [1.87, 7.74, 3.09], [4.4, 2.53, 1.17], [4.94, 4.19, 3.12], [2.85, 4.46, 4.4], [3.59, 6.21, 2.53], [6.91, 1.22, 8.73], [5.6, 7.11, 5.49], [8.51, 9.46, 7.25], [3.68, 8.68, 6.44], [1.08, 2.99, 7.39], [6.35, 3.44, 9.8], [10.01, 0.59, 5.6], [10.0, 6.93, 10.0], [9.53, 5.43, 7.47], [2.74, 4.34, 1.42], [3.16, 8.4, 1.18], [3.62, 0.79, 5.15], [6.07, 6.6, 3.0], [4.09, 8.65, 8.88], [1.05, 5.66, 3.44], [6.81, 9.03, 2.58], [5.6, 9.43, 5.01], [6.82, 9.03, 9.77], [8.01, 7.19, 6.07], [6.11, 8.48, 7.43], [8.43, 6.9, 3.64], [9.94, 8.79, 3.69], [5.16, 5.17, 0.93], [9.22, 9.22, 9.75], [8.98, 4.48, 3.5], [4.59, 1.87, 8.94], [5.25, 0.72, 6.94], [5.79, 6.57, 9.19], [4.34, 6.56, 7.45], [3.4, 6.44, 9.83], [2.95, 6.73, 5.21], [5.1, 2.65, 5.03], [6.99, 2.92, 3.43], [0.51, 6.91, 5.53], [2.74, 0.52, 0.17], [2.39, 2.68, 9.38], [9.73, 3.27, 9.36], [1.68, 8.72, 9.25], [9.13, 2.12, 4.02], [5.38, 1.01, 3.25], [4.75, 4.77, 5.96], [8.89, 0.36, 2.09], [8.87, 2.87, 1.73], [0.95, 9.15, 1.43], [1.02, 0.86, 3.21], [7.91, 7.33, 8.53], [0.63, 1.43, 0.85], [0.51, 4.34, 5.37], [5.89, 3.05, 7.24], [8.21, 3.68, 5.81]], "P": [[9.93, 7.67, 7.87], [7.83, 3.64, 8.03], [8.62, 1.28, 10.0], [1.66, 6.49, 1.26], [8.96, 8.23, 1.78]]}}, "density": {"method": "The volume that VASP's r²SCAN gave after the learned potential's quench.", "known_error": "Against 31 measured amorphous metals it was 3% high on average, and its root-mean-square error in a change was 9%.", "g_per_cm3": 8.34}}